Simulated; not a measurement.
{"formula": "Mg5AgGa4", "space_group": "P4/mmm", "property": "optical response and colour of a metal", "method": {"name": "r²SCAN", "program": "dft", "known_error": "In our tests on 21 metals, its reflectance near 633 nm missed the measured one by 4 percentage points in the median, but by 19 to 28 in copper, TiN and AuAl₂, and in an earlier test by 38 in VN."}, "notes": ["The spectrum is that of independent particles, without local fields or spin–orbit coupling. The free electrons' damping isn't calculated, but taken as 0.1 eV. The transitions between bands are smeared by 0.1 eV, and their lifetimes, which would smooth peaks and dips, are left out.", "A reflectance is a flat surface's at normal incidence, and the colour is that of its mirror reflection in daylight. They and ε are means over polarisations. The film is free-standing and has that mean ε, and the sunlight is AM1.5G. The sphere is far smaller than the wavelength, and a value for a range is a mean over photon energy. The dip is the lowest clear local minimum from 390 to 750 nm, and its place is only rough.", "The lowest plasmon is taken as the first energy at which ε₁ rises through zero with an ε₂ under 2, or under 5 if that zero is sharp. The strongest peak of energy loss can lie far higher. Over 8 eV ε₁ often grazes zero, so the plasmon can be many eV wide, and another zero could have counted. Its energy hasn't been tested against measurement."], "structure": {"cell": {"a": 3.37, "c": 16.304}, "sites": [["Mg", "1a", 0, 0, 0], ["Mg", "2g", 0, 0, 0.201], ["Mg", "2g", 0, 0, 0.4023], ["Ag", "1d", 0.5, 0.5, 0.5], ["Ga", "2h", 0.5, 0.5, 0.1005], ["Ga", "2h", 0.5, 0.5, 0.3018]], "relaxed_in": "r²SCAN", "starting_structure": "a calculated one from the Alexandria database"}, "values": {"unscreened_plasma_energy_of_free_electrons_eV": 8.73, "least_unscreened_plasma_energy_over_polarisations_eV": 7.84, "polarisation_of_plasmon_and_onset": "across c", "lowest_plasmon_eV": 12.96, "interband_onset_eV": null, "reflectance_percent": {"450 nm": 72, "550 nm": 83, "633 nm": 88, "650 nm": 89}, "permittivity_at_633_nm": {"ε1": -23, "ε2": 8.4}, "dip_in_reflectance": {"wavelength_nm": 500, "reflectance_percent": 64}, "interband_ε2": {"0.5 eV": 125, "0.75 eV": 71, "1 eV": 27, "1.25 eV": 13, "1.5 eV": 8.7, "2 eV": 7.7, "3 eV": 11, "5 eV": 1.6}, "plasmonic_quality_−ε1/ε2_at_633_nm": 2.7, "colour_CIELAB": {"L*": 92, "a*": 5, "b*": 8, "C*": 9}, "sunlight_absorbed_by_an_opaque_piece_percent": 13, "daylight_through_a_10_nm_film_percent": 29, "width_of_hyperbolic_range_eV": 0.0, "absorption_of_a_small_sphere_in_water_um2_per_um3": {"400 to 700 nm": 11, "700 to 1350 nm": 0.74}, "mean_interband_ε2_from_800_to_2500_nm": 41}, "ground_state": {"method": "r²SCAN", "program": "dft", "energy_above_hull_meV_per_atom": 49, "magnetic_order": "none"}, "notes_on_the_results": {"notes": ["The free electrons' plasma energy is 8.73 eV (9.1 across c and 7.8 along c). The plasmon is given for light polarised across c, where the crystal conducts best. With the transitions between bands, the lowest plasmon lies at 12.96 eV, where that polarisation's ε₁ rises through zero and ε₂, with the free electrons' part, is 0.32.", "Up to 8 eV, the mean ε₂ of the transitions between bands has a local peak of 14 at 2.7 eV. For light polarised across c, the ε₂ of the transitions between bands is already over 1 at 0.3 eV, the lowest energy that is looked at, so no onset is given. A clear window, in which it stays under 1 just above the plasmon, is looked for only where the plasmon lies under 5 eV.", "At 633 nm, by axis, ε is −24 + 5.4i across c and −21 + 14i along c. Depending on the polarisation, it reflects 92% across c and 80% along c, a contrast of 12 points.", "Between 0.5 and 5 eV, a small sphere of it in water absorbs with its most prominent peak at 2.41 eV, where its cross-section for each volume is 22 μm² per μm³ and ε is −6.9 + 7.1i for the polarisation that absorbs most. By 5 eV that cross-section has risen further, to 90. The sphere's plasmon needs ε₁ near −3.5 and a small ε₂."]}, "run_times": {"this_property": ["r²SCAN single point with independent-particle optics (10 atoms, 324 k-points, 162-point k-mesh for the optics, 119 bands, k·p interpolation between the k-points): 86 s on 4 vCPUs (AMD EPYC)."]}}